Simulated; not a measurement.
{"formula": "Rb2Y2PaSe6", "space_group": "C2/m", "property": "magnetic ground state among collinear orders", "method": {"name": "r²SCAN+rVV10", "program": "dft", "known_error": "On compounds of Ce, Yb and the actinides in our tests, it told rightly whether a magnet has a net moment or is an antiferromagnet in 29 of 41, and gave moments to 30 of 43 that have no magnetic order. Its competing phases and elements may have used any of our builds. Put on one zero, their energies agreed within 0.13 meV per atom in nine of ten, but about one magnetic run in fifty ended in another state."}, "notes": ["The moments are spins alone, and a site's is that within a sphere whose radius is about 0.4 of its atom's shortest bond.", "The values with spin–orbit coupling rest on a further run, with no atom moved and the spins started along c. All the others leave it out.", "Few compounds of Pa have been made, so a missing competing phase is likelier than usual.", "A partly filled 5f shell has several states in r²SCAN, and a calculation can end in one that is up to 0.1 eV per atom above the lowest, with another gap and another ranking of the magnetic orders.", "The moments on protactinium are the spins alone, without the orbital moment, which opposes the spin and is usually as large or larger. The real moments on protactinium, and their order, may be quite different, or they may vanish.", "r²SCAN puts the filled 5f levels of protactinium too high and the empty ones too low, so the real gap may be much wider than r²SCAN's.", "With spin–orbit coupling a gap in r²SCAN+rVV10 is usually too narrow, so it needn't be nearer the real one than the gap without."], "caution": "Some of these results are doubtful; see the notes after them.", "structure": {"cell": {"a": 7.218, "b": 12.504, "c": 8.401, "beta": 106.77}, "sites": [["Rb", "4g", 0, 0.1675, 0], ["Y", "4h", 0, 0.3335, 0.5], ["Pa", "2c", 0, 0, 0.5], ["Se", "4i", 0.2673, 0, 0.305], ["Se", "8j", 0.2317, 0.1662, 0.6952]], "relaxed_in": "r²SCAN+rVV10", "starting_structure": "a calculated one from the Alexandria database"}, "values": {"magnetic_order": "ferromagnetic", "kind_of_order_is_decided_in_this_method": false, "net_moment_μB_per_formula_unit": 1.0, "magnetisation_T": 0.032, "site_moments_μB": {"Pa": 0.97}, "with_spin_orbit": {"sizes_of_spin_moments_μB": {"Pa": 0.88}, "net_spin_moment_μB_per_formula_unit": 0.93}, "without_it_on_the_same_k_points": {"sizes_of_spin_moments_μB": {"Pa": 0.97}, "net_spin_moment_μB_per_formula_unit": 1.0}, "list_of_orders": [{"order": "parallel spins", "energy_meV_per_magnetic_atom": 0}, {"order": "spins opposed in none of the Pa–Pa pairs at 7.22 Å and all at 8.40 Å", "energy_meV_per_magnetic_atom": 0.0}, {"order": "spins opposed in 2/3 of the Pa–Pa pairs at 7.22 Å and none at 8.40 Å", "energy_meV_per_magnetic_atom": 1.7}, {"order": "spins opposed in 2/3 of the Pa–Pa pairs at 7.22 Å and all at 8.40 Å", "energy_meV_per_magnetic_atom": 1.7}]}, "ground_state": {"method": "r²SCAN+rVV10", "program": "dft", "energy_above_hull_meV_per_atom": 3}, "notes_on_the_results": {"notes": ["By their coarse meshes of k-points, the list's energies can be several meV off.", "The magnetic order is undecided, since the lowest states are too close to rank with confidence. One of them has opposed spins and no net moment, and the values are for another. The spins lie 7.2 Å or more apart and hardly couple, so they would be paramagnetic at all but the lowest temperatures.", "This is the lowest state found from seven collinear starts. The list's distances and energies, per Pa, are from rougher runs with fewer k-points, on the structure relaxed from parallel spins. With the full k-points, and relaxed only where that promised a gain, the best other state lies within 0.1 meV per Pa of it. In the rougher runs, an opposed order at +1.7 meV per Pa has a gap in r²SCAN+rVV10 that is 0.06 eV wider than parallel spins'. The list leaves out the state without moments, which lies at +473."]}}